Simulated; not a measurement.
{"material": "amorphous SiO₂ on InAs", "family": "amorphous insulators on silicon, germanium and other cubic channels", "design": {"channel": "InAs", "host": "Si", "guest": "Si", "share": 0.4, "nitrogen": 0}, "what": "one periodic stack of amorphous SiO₂ and InAs(001), with two interfaces", "formula": "In48As40O126Si57", "method": "A stack is periodic, with two abrupt interfaces on InAs(001), and has no native oxide, interlayer, hydrogen or fixed charge. Both of the channel's faces end in In. The insulator has just enough extra anions to take the electrons of the faces' cut bonds. The insulator was melted and quenched between the faces by the learned potential PET-MAD, with every mass set to 25 u, under restraints that keep the channel whole, its back bonds free of anions, the anions apart and the film unpolarised. Then r²SCAN relaxed it for up to about eight steps at one k-point, with the channel's inner planes held, and lined up the two sides by the potentials at their atoms. The insulator's edges are medians over 6 cells of the glass alone, which PET-MAD quenched and r²SCAN relaxed. They are from PBE0 with 1/ε∞ of exact exchange, in one snapshot of PET-MAD's zero-point and 300 K vibrations. The channel's edges are HSE06's at r²SCAN's lattice, with the valence edge raised as spin–orbit coupling raises r²SCAN's. The code is our DFT code, but for the channel's lattice and spin–orbit shift and the glass's ε∞, which are VASP's.", "check_against_measurements": {"summary": "This method failed its check, against internal photoemission from one group on 12 channels and photoemission from seven groups on silicon. Between channels, a change in the insulator's conduction edge over the channel's valence edge was 0.68 eV off (root mean square), where 0.5 was allowed and predicting no change gives 0.70. A change of insulator was 0.69 eV off for electrons, against 0.64, and 0.87 for holes, against 0.92. Without silica, both were about twice as far off as predicting no change. Against internal photoemission, the conduction edges of insulators other than silica lay 0.5 eV too low on silicon, on average, and 0.5 eV too high on germanium. Barriers for holes were 0.7 eV too high on average, and Al₂O₃'s and HfO₂'s on silicon 0.9 to 2.3 eV too high. Nine of the alloy channels weren't compared, SiGe among them. The channel's gap, which the barrier for electrons subtracts, is unchecked, as are the density, the permittivity and the bonds.", "properties": {}}, "caveats": ["The potential feels no long-range field, and it sets where the ions near the interface end up, and so the interface's dipole. Melting eight pairs again in r²SCAN moved their mean barriers by up to 0.7 eV, and the standard errors leave that out.", "A stack has a gap if r²SCAN gives it over 0.3 eV at its one k-point. The others are averaged in, and the mean is unsound if they are the majority.", "By our own rule, a cell is partly crystallised if its cations' strongest Bragg peak is over half a perfect crystal's. Glassy ones have 0.15 to 0.4 of it, and some lie between.", "The hybrid's gaps of these glasses can miss those of real films by about 2 eV either way. Silica's is 9.9 eV against a measured 8.9 (Afanas'ev and Stesmans, 2000)."], "this_stack": {"electron_barrier_ev": 5.452, "hole_barrier_ev": 4.141, "r2scan_gap_at_one_k_point_ev": 1.278}, "mean_of_all_stacks": {"electron_barrier_ev": 5.046, "hole_barrier_ev": 4.548, "percent_with_a_gap": 100.0}, "partly_crystallised": false, "strongest_bragg_peak_of_the_cations": 0.152, "mean_atom_of_the_channel_faces": {"bonds_to_insulator_anions": 2.188, "bonds_to_insulator_cations": 0.188, "bonds_along_the_face": 0.0, "share_with_under_four_bonds": 0.0}, "largest_force_left_ev_angstrom": 0.132, "quench_ps": 13.8, "structure_from_learned_potential": {"lattice_angstrom": [[12.219, 0.0, 0.0], [0.0, 12.219, 0.0], [0.0, 0.0, 33.947]], "sites_fractional": [["In", 0.0454, 0.0424, 0.4537], ["In", 0.2278, 0.2705, 0.4444], ["In", 0.0148, 0.5844, 0.4499], ["In", 0.2735, 0.7501, 0.4423], ["In", 0.5072, 0.0019, 0.4477], ["In", 0.7462, 0.238, 0.4367], ["In", 0.4805, 0.4842, 0.4553], ["In", 0.7852, 0.775, 0.4486], ["As", 0.107, 0.4025, 0.4038], ["As", 0.3705, 0.1318, 0.4082], ["As", 0.1313, 0.8801, 0.4078], ["As", 0.3926, 0.6173, 0.4017], ["As", 0.6121, 0.3754, 0.4048], ["As", 0.8928, 0.1204, 0.4029], ["As", 0.6351, 0.8797, 0.4042], ["As", 0.8669, 0.6341, 0.3985], ["In", 0.0064, 0.2589, 0.3593], ["In", 0.2536, 0.0025, 0.3607], ["In", 0.0066, 0.758, 0.3589], ["In", 0.2507, 0.4993, 0.3595], ["In", 0.4948, 0.2453, 0.3595], ["In", 0.7558, 0.0038, 0.3588], ["In", 0.5097, 0.756, 0.3593], ["In", 0.7432, 0.4949, 0.359], ["As", 0.125, 0.125, 0.3149], ["As", 0.375, 0.375, 0.3149], ["As", 0.125, 0.625, 0.3149], ["As", 0.375, 0.875, 0.3149], ["As", 0.625, 0.125, 0.3149], ["As", 0.875, 0.375, 0.3149], ["As", 0.625, 0.625, 0.3149], ["As", 0.875, 0.875, 0.3149], ["In", 0.0, 0.0, 0.2699], ["In", 0.25, 0.25, 0.2699], ["In", 0.0, 0.5, 0.2699], ["In", 0.25, 0.75, 0.2699], ["In", 0.5, 0.0, 0.2699], ["In", 0.75, 0.25, 0.2699], ["In", 0.5, 0.5, 0.2699], ["In", 0.75, 0.75, 0.2699], ["As", 0.125, 0.375, 0.225], ["As", 0.375, 0.125, 0.225], ["As", 0.125, 0.875, 0.225], ["As", 0.375, 0.625, 0.225], ["As", 0.625, 0.375, 0.225], ["As", 0.875, 0.125, 0.225], ["As", 0.625, 0.875, 0.225], ["As", 0.875, 0.625, 0.225], ["In", 0.0, 0.25, 0.18], ["In", 0.25, 0.0, 0.18], ["In", 0.0, 0.75, 0.18], ["In", 0.25, 0.5, 0.18], ["In", 0.5, 0.25, 0.18], ["In", 0.75, 0.0, 0.18], ["In", 0.5, 0.75, 0.18], ["In", 0.75, 0.5, 0.18], ["As", 0.125, 0.125, 0.135], ["As", 0.375, 0.375, 0.135], ["As", 0.125, 0.625, 0.135], ["As", 0.375, 0.875, 0.135], ["As", 0.625, 0.125, 0.135], ["As", 0.875, 0.375, 0.135], ["As", 0.625, 0.625, 0.135], ["As", 0.875, 0.875, 0.135], ["In", 0.0068, 0.992, 0.0901], ["In", 0.2516, 0.2473, 0.0903], ["In", 0.0129, 0.4873, 0.0914], ["In", 0.2619, 0.7393, 0.0918], ["In", 0.5119, 0.9847, 0.0899], ["In", 0.7493, 0.2506, 0.0921], ["In", 0.4976, 0.501, 0.0902], ["In", 0.7375, 0.7637, 0.0904], ["As", 0.1272, 0.3612, 0.0432], ["As", 0.3855, 0.1187, 0.0499], ["As", 0.1407, 0.8648, 0.047], ["As", 0.3835, 0.6258, 0.0422], ["As", 0.6224, 0.372, 0.0446], ["As", 0.8726, 0.1205, 0.051], ["As", 0.6288, 0.8781, 0.0362], ["As", 0.8778, 0.6281, 0.0583], ["In", 0.9699, 0.2524, 0.0008], ["In", 0.2742, 0.9901, 0.0048], ["In", 0.0138, 0.7277, 0.0122], ["In", 0.2379, 0.5084, 0.0027], ["In", 0.4939, 0.2407, 0.0023], ["In", 0.7343, 0.0661, 0.9948], ["In", 0.5373, 0.7146, 0.9905], ["In", 0.7659, 0.5009, 0.013], ["Si", 0.0867, 0.0503, 0.6738], ["Si", 0.3751, 0.3147, 0.6303], ["O", 0.3178, 0.3697, 0.7502], ["O", 0.299, 0.5095, 0.6897], ["O", 0.4231, 0.7907, 0.8554], ["O", 0.5651, 0.7217, 0.6331], ["O", 0.1488, 0.0956, 0.9935], ["Si", 0.4377, 0.9904, 0.5739], ["O", 0.4921, 0.5317, 0.6521], ["O", 0.7957, 0.9698, 0.7069], ["Si", 0.2984, 0.7494, 0.8639], ["O", 0.6006, 0.2011, 0.8109], ["O", 0.3078, 0.503, 0.9503], ["O", 0.9803, 0.9558, 0.4984], ["O", 0.331, 0.7783, 0.5352], ["O", 0.3165, 0.416, 0.472], ["O", 0.1145, 0.6142, 0.8379], ["Si", 0.8155, 0.6801, 0.9473], ["Si", 0.4747, 0.419, 0.8519], ["O", 0.002, 0.439, 0.861], ["Si", 0.9263, 0.1428, 0.8026], ["O", 0.7678, 0.9355, 0.9603], ["O", 0.0913, 0.2612, 0.8746], ["Si", 0.085, 0.6988, 0.5674], ["O", 0.4645, 0.9506, 0.5286], ["O", 0.1481, 0.4547, 0.5229], ["Si", 0.8876, 0.8885, 0.6893], ["Si", 0.2203, 0.4708, 0.6541], ["Si", 0.4245, 0.551, 0.6934], ["O", 0.7101, 0.6071, 0.8518], ["O", 0.8889, 0.0713, 0.7648], ["O", 0.9709, 0.5336, 0.7936], ["O", 0.2366, 0.5548, 0.7779], ["O", 0.6899, 0.3225, 0.7574], ["Si", 0.4992, 0.548, 0.7783], ["Si", 0.529, 0.8482, 0.6393], ["O", 0.0821, 0.2499, 0.6048], ["Si", 0.1452, 0.7075, 0.6485], ["Si", 0.5103, 0.6131, 0.6145], ["Si", 0.0554, 0.2827, 0.6512], ["O", 0.7995, 0.0245, 0.6106], ["Si", 0.6666, 0.1756, 0.5106], ["O", 0.439, 0.4828, 0.8906], ["O", 0.8846, 0.3176, 0.9042], ["Si", 0.0126, 0.7052, 0.7267], ["O", 0.384, 0.0191, 0.7358], ["O", 0.7144, 0.8425, 0.5805], ["O", 0.2709, 0.9634, 0.7994], ["Si", 0.7213, 0.8789, 0.8213], ["Si", 0.9991, 0.5526, 0.8391], ["Si", 0.8001, 0.2353, 0.9249], ["O", 0.7284, 0.6618, 0.5364], ["O", 0.4162, 0.6785, 0.7024], ["O", 0.6292, 0.5374, 0.7853], ["O", 0.9039, 0.9256, 0.8997], ["Si", 0.6851, 0.5006, 0.8261], ["O", 0.1779, 0.0208, 0.707], ["O", 0.084, 0.733, 0.6887], ["O", 0.0767, 0.7542, 0.611], ["O", 0.3169, 0.014, 0.8775], ["O", 0.6792, 0.2096, 0.6027], ["O", 0.2914, 0.1951, 0.7149], ["O", 0.637, 0.9207, 0.6454], ["O", 0.047, 0.1768, 0.6797], ["O", 0.8949, 0.5749, 0.942], ["Si", 0.2498, 0.948, 0.9108], ["Si", 0.8034, 0.3451, 0.7802], ["O", 0.9534, 0.7515, 0.472], ["Si", 0.9881, 0.4989, 0.9626], ["O", 0.1375, 0.0162, 0.9188], ["Si", 0.7498, 0.9051, 0.6207], ["O", 0.9926, 0.9613, 0.6774], ["O", 0.47, 0.6725, 0.7895], ["O", 0.8367, 0.2386, 0.8056], ["O", 0.5772, 0.5661, 0.577], ["O", 0.3171, 0.9312, 0.9512], ["O", 0.3039, 0.6405, 0.8901], ["O", 0.9254, 0.0674, 0.8418], ["O", 0.0758, 0.581, 0.9846], ["Si", 0.214, 0.4246, 0.7713], ["O", 0.4143, 0.8439, 0.4675], ["O", 0.7307, 0.9271, 0.7779], ["Si", 0.3492, 0.9189, 0.7639], ["O", 0.0158, 0.1866, 0.9467], ["Si", 0.49, 0.7836, 0.8143], ["Si", 0.5692, 0.2068, 0.927], ["Si", 0.3501, 0.7869, 0.6918], ["O", 0.531, 0.7322, 0.5252], ["O", 0.5693, 0.2385, 0.5355], ["O", 0.0438, 0.2017, 0.7996], ["O", 0.1475, 0.1558, 0.4746], ["O", 0.4726, 0.6489, 0.9416], ["O", 0.9832, 0.9762, 0.9696], ["O", 0.9156, 0.7964, 0.7229], ["O", 0.0885, 0.7138, 0.7663], ["Si", 0.9808, 0.8304, 0.5102], ["O", 0.9655, 0.3894, 0.5603], ["O", 0.8916, 0.3833, 0.7474], ["O", 0.4813, 0.5057, 0.7333], ["O", 0.507, 0.0948, 0.5872], ["O", 0.1017, 0.4202, 0.7456], ["O", 0.1877, 0.3612, 0.8125], ["Si", 0.7629, 0.791, 0.54], ["O", 0.4364, 0.2928, 0.8515], ["O", 0.4834, 0.3079, 0.6031], ["Si", 0.5056, 0.1815, 0.8432], ["O", 0.9064, 0.7766, 0.9624], ["O", 0.6074, 0.421, 0.8511], ["O", 0.7557, 0.2621, 0.4952], ["Si", 0.3236, 0.6585, 0.556], ["O", 0.345, 0.5666, 0.5216], ["O", 0.6771, 0.2822, 0.9186], ["Si", 0.6108, 0.2172, 0.7635], ["O", 0.4608, 0.8778, 0.7832], ["O", 0.0039, 0.5981, 0.5575], ["O", 0.7321, 0.9761, 0.8535], ["O", 0.7172, 0.6445, 0.9771], ["O", 0.4697, 0.279, 0.9447], ["O", 0.4305, 0.0916, 0.8218], ["O", 0.6191, 0.1162, 0.4708], ["O", 0.9535, 0.4891, 0.4924], ["O", 0.5463, 0.1405, 0.8864], ["Si", 0.3081, 0.0532, 0.8325], ["O", 0.4944, 0.2433, 0.7428], ["O", 0.1861, 0.6069, 0.4697], ["O", 0.2292, 0.1564, 0.8304], ["O", 0.6745, 0.113, 0.7449], ["O", 0.2633, 0.7662, 0.6562], ["O", 0.435, 0.4732, 0.8105], ["O", 0.0549, 0.4168, 0.9341], ["O", 0.1511, 0.5761, 0.6415], ["Si", 0.3823, 0.5709, 0.9201], ["Si", 0.9601, 0.2941, 0.5919], ["Si", 0.8417, 0.0214, 0.8746], ["Si", 0.3835, 0.2867, 0.7219], ["O", 0.9667, 0.5807, 0.7216], ["Si", 0.0171, 0.4832, 0.5332], ["O", 0.0923, 0.7878, 0.5318], ["O", 0.8935, 0.8039, 0.5453], ["O", 0.9199, 0.6327, 0.8629], ["O", 0.9137, 0.4231, 0.9922], ["Si", 0.3015, 0.0686, 0.704], ["O", 0.5828, 0.5353, 0.4981], ["O", 0.2015, 0.6384, 0.5686], ["O", 0.7939, 0.4368, 0.8143], ["O", 0.1476, 0.0462, 0.631], ["O", 0.4136, 0.3227, 0.6766], ["O", 0.5941, 0.1267, 0.9665], ["O", 0.3939, 0.6464, 0.5953], ["O", 0.7265, 0.8461, 0.4986], ["Si", 0.9835, 0.4774, 0.751], ["O", 0.882, 0.1983, 0.5767], ["Si", 0.1725, 0.6573, 0.7979], ["O", 0.8363, 0.84, 0.6486], ["Si", 0.0104, 0.3493, 0.8951], ["Si", 0.074, 0.0716, 0.9556], ["O", 0.8104, 0.2195, 0.9724], ["O", 0.6137, 0.8069, 0.8273], ["O", 0.8181, 0.7922, 0.8313], ["O", 0.2227, 0.8326, 0.8891], ["O", 0.7224, 0.089, 0.5415], ["Si", 0.8888, 0.9088, 0.9468], ["O", 0.2961, 0.2133, 0.6191], ["O", 0.9345, 0.3327, 0.6382], ["O", 0.3106, 0.0225, 0.5812], ["Si", 0.4409, 0.8238, 0.514], ["Si", 0.1372, 0.2478, 0.8296], ["O", 0.3447, 0.0485, 0.6594], ["Si", 0.5588, 0.2164, 0.5826], ["O", 0.2965, 0.8306, 0.7329], ["O", 0.4663, 0.8843, 0.5995], ["Si", 0.603, 0.6186, 0.5333], ["Si", 0.2448, 0.5084, 0.4967], ["O", 0.1395, 0.373, 0.668], ["O", 0.3017, 0.4224, 0.6203], ["O", 0.4473, 0.8649, 0.6759], ["Si", 0.7715, 0.0237, 0.749], ["O", 0.2571, 0.7416, 0.8178], ["Si", 0.7726, 0.1291, 0.5836], ["Si", 0.2716, 0.0835, 0.6211], ["O", 0.7735, 0.7309, 0.9066], ["O", 0.8055, 0.1159, 0.9046], ["Si", 0.8048, 0.6928, 0.8619]]}, "structure_after_r2scan": {"lattice_angstrom": [[12.219, 0.0, 0.0], [0.0, 12.219, 0.0], [0.0, 0.0, 33.947]], "sites_fractional": [["In", 0.0465, 0.0451, 0.4555], ["In", 0.2295, 0.2729, 0.4443], ["In", 0.0133, 0.5961, 0.4507], ["In", 0.2763, 0.7534, 0.4433], ["In", 0.5061, 0.0007, 0.4476], ["In", 0.7441, 0.2388, 0.4382], ["In", 0.4804, 0.4869, 0.4572], ["In", 0.7839, 0.779, 0.4489], ["As", 0.1049, 0.4041, 0.4047], ["As", 0.3718, 0.1332, 0.4084], ["As", 0.1322, 0.8825, 0.4088], ["As", 0.3933, 0.6188, 0.4025], ["As", 0.6122, 0.3778, 0.4059], ["As", 0.8924, 0.1219, 0.4047], ["As", 0.6353, 0.8816, 0.4039], ["As", 0.8659, 0.6378, 0.3986], ["In", 0.0065, 0.2589, 0.36], ["In", 0.2545, 0.0038, 0.361], ["In", 0.0075, 0.7593, 0.3594], ["In", 0.2503, 0.499, 0.3604], ["In", 0.4968, 0.2469, 0.3599], ["In", 0.7574, 0.006, 0.3591], ["In", 0.5097, 0.7562, 0.3596], ["In", 0.7444, 0.4952, 0.3596], ["As", 0.125, 0.125, 0.3149], ["As", 0.375, 0.375, 0.3149], ["As", 0.125, 0.625, 0.3149], ["As", 0.375, 0.875, 0.3149], ["As", 0.625, 0.125, 0.3149], ["As", 0.875, 0.375, 0.3149], ["As", 0.625, 0.625, 0.3149], ["As", 0.875, 0.875, 0.3149], ["In", 0.0, 0.0, 0.2699], ["In", 0.25, 0.25, 0.2699], ["In", 0.0, 0.5, 0.2699], ["In", 0.25, 0.75, 0.2699], ["In", 0.5, 0.0, 0.2699], ["In", 0.75, 0.25, 0.2699], ["In", 0.5, 0.5, 0.2699], ["In", 0.75, 0.75, 0.2699], ["As", 0.125, 0.375, 0.225], ["As", 0.375, 0.125, 0.225], ["As", 0.125, 0.875, 0.225], ["As", 0.375, 0.625, 0.225], ["As", 0.625, 0.375, 0.225], ["As", 0.875, 0.125, 0.225], ["As", 0.625, 0.875, 0.225], ["As", 0.875, 0.625, 0.225], ["In", 0.0, 0.25, 0.18], ["In", 0.25, 0.0, 0.18], ["In", 0.0, 0.75, 0.18], ["In", 0.25, 0.5, 0.18], ["In", 0.5, 0.25, 0.18], ["In", 0.75, 0.0, 0.18], ["In", 0.5, 0.75, 0.18], ["In", 0.75, 0.5, 0.18], ["As", 0.125, 0.125, 0.135], ["As", 0.375, 0.375, 0.135], ["As", 0.125, 0.625, 0.135], ["As", 0.375, 0.875, 0.135], ["As", 0.625, 0.125, 0.135], ["As", 0.875, 0.375, 0.135], ["As", 0.625, 0.625, 0.135], ["As", 0.875, 0.875, 0.135], ["In", 0.0056, 0.993, 0.0896], ["In", 0.2485, 0.25, 0.09], ["In", 0.0111, 0.489, 0.091], ["In", 0.2615, 0.7395, 0.091], ["In", 0.5111, 0.9858, 0.0894], ["In", 0.7496, 0.2503, 0.0913], ["In", 0.4976, 0.5013, 0.0894], ["In", 0.7371, 0.7642, 0.0895], ["As", 0.1211, 0.3604, 0.0421], ["As", 0.3809, 0.1192, 0.05], ["As", 0.137, 0.8626, 0.0461], ["As", 0.3819, 0.6252, 0.041], ["As", 0.6209, 0.371, 0.0431], ["As", 0.8704, 0.119, 0.05], ["As", 0.6254, 0.8774, 0.0351], ["As", 0.8755, 0.6274, 0.0563], ["In", 0.9622, 0.2513, 0.9986], ["In", 0.2686, 0.9914, 0.0046], ["In", 0.0098, 0.7274, 0.0096], ["In", 0.231, 0.5087, 0.0023], ["In", 0.4898, 0.2389, 0.0017], ["In", 0.7282, 0.0612, 0.9946], ["In", 0.5328, 0.7143, 0.9882], ["In", 0.7632, 0.5015, 0.0103], ["Si", 0.0719, 0.0547, 0.6726], ["Si", 0.3678, 0.3131, 0.6309], ["O", 0.3045, 0.3662, 0.749], ["O", 0.293, 0.5093, 0.6899], ["O", 0.4133, 0.794, 0.8544], ["O", 0.5595, 0.724, 0.635], ["O", 0.1398, 0.0931, 0.9944], ["Si", 0.4298, 0.9891, 0.5761], ["O", 0.4874, 0.5331, 0.6534], ["O", 0.78, 0.9642, 0.7053], ["Si", 0.2908, 0.7483, 0.8636], ["O", 0.5927, 0.1975, 0.8104], ["O", 0.2984, 0.5038, 0.9497], ["O", 0.986, 0.9618, 0.5014], ["O", 0.3294, 0.7773, 0.5348], ["O", 0.3135, 0.4188, 0.4713], ["O", 0.1084, 0.5973, 0.8347], ["Si", 0.8073, 0.683, 0.9461], ["Si", 0.4665, 0.4134, 0.8524], ["O", 0.9791, 0.4325, 0.8552], ["Si", 0.9203, 0.1361, 0.7985], ["O", 0.7588, 0.937, 0.9567], ["O", 0.0752, 0.2593, 0.8713], ["Si", 0.0826, 0.6984, 0.5686], ["O", 0.4619, 0.9502, 0.5312], ["O", 0.1424, 0.4588, 0.5212], ["Si", 0.8766, 0.8887, 0.6878], ["Si", 0.2142, 0.4713, 0.6543], ["Si", 0.4183, 0.5508, 0.6943], ["O", 0.7119, 0.598, 0.8525], ["O", 0.8798, 0.0656, 0.7608], ["O", 0.9463, 0.5443, 0.7915], ["O", 0.2337, 0.5542, 0.7759], ["O", 0.6788, 0.3175, 0.7554], ["Si", 0.4889, 0.5449, 0.7794], ["Si", 0.5212, 0.8497, 0.6412], ["O", 0.0764, 0.2554, 0.6038], ["Si", 0.1433, 0.7091, 0.6489], ["Si", 0.5091, 0.6141, 0.6159], ["Si", 0.0464, 0.2883, 0.6499], ["O", 0.7923, 0.026, 0.6106], ["Si", 0.6585, 0.1746, 0.511], ["O", 0.4297, 0.4762, 0.891], ["O", 0.8736, 0.3187, 0.9045], ["Si", 0.0071, 0.7076, 0.7257], ["O", 0.3663, 0.021, 0.737], ["O", 0.706, 0.8458, 0.5796], ["O", 0.261, 0.96, 0.8008], ["Si", 0.7128, 0.8727, 0.8201], ["Si", 0.9867, 0.5507, 0.8365], ["Si", 0.7909, 0.231, 0.9231], ["O", 0.7292, 0.6652, 0.5363], ["O", 0.4088, 0.6776, 0.7046], ["O", 0.619, 0.5377, 0.7868], ["O", 0.9001, 0.9257, 0.8978], ["Si", 0.6775, 0.4952, 0.8264], ["O", 0.16, 0.0243, 0.7068], ["O", 0.085, 0.7364, 0.6895], ["O", 0.0733, 0.756, 0.6118], ["O", 0.3072, 0.0141, 0.878], ["O", 0.673, 0.2113, 0.6018], ["O", 0.2806, 0.1948, 0.7117], ["O", 0.6283, 0.9246, 0.6447], ["O", 0.0328, 0.1816, 0.6778], ["O", 0.8844, 0.576, 0.9417], ["Si", 0.2441, 0.9456, 0.9114], ["Si", 0.7933, 0.3414, 0.7775], ["O", 0.9514, 0.7619, 0.4722], ["Si", 0.9819, 0.4994, 0.9595], ["O", 0.1309, 0.011, 0.9201], ["Si", 0.7406, 0.907, 0.6201], ["O", 0.9766, 0.9669, 0.6753], ["O", 0.4556, 0.6684, 0.7907], ["O", 0.8335, 0.2343, 0.801], ["O", 0.582, 0.5695, 0.5795], ["O", 0.3132, 0.93, 0.9515], ["O", 0.2993, 0.6373, 0.8883], ["O", 0.9162, 0.0595, 0.8374], ["O", 0.0699, 0.5807, 0.9817], ["Si", 0.2032, 0.4248, 0.7704], ["O", 0.4186, 0.8453, 0.4687], ["O", 0.7217, 0.9232, 0.7771], ["Si", 0.3372, 0.9178, 0.7645], ["O", 0.0139, 0.187, 0.9454], ["Si", 0.4801, 0.7817, 0.8134], ["Si", 0.5605, 0.1993, 0.9266], ["Si", 0.3449, 0.7866, 0.6931], ["O", 0.5307, 0.7326, 0.5273], ["O", 0.5565, 0.2294, 0.5357], ["O", 0.0399, 0.1916, 0.7962], ["O", 0.151, 0.1577, 0.4748], ["O", 0.4665, 0.6459, 0.94], ["O", 0.9724, 0.9786, 0.9688], ["O", 0.9108, 0.799, 0.7213], ["O", 0.0806, 0.7114, 0.766], ["Si", 0.9799, 0.8355, 0.5117], ["O", 0.9603, 0.3857, 0.5559], ["O", 0.878, 0.3885, 0.7449], ["O", 0.4728, 0.5029, 0.7342], ["O", 0.5015, 0.0911, 0.5905], ["O", 0.0876, 0.4269, 0.7466], ["O", 0.1761, 0.3591, 0.811], ["Si", 0.7594, 0.7952, 0.5399], ["O", 0.4297, 0.2867, 0.8519], ["O", 0.4748, 0.305, 0.6031], ["Si", 0.4987, 0.1758, 0.8431], ["O", 0.8985, 0.7789, 0.961], ["O", 0.5989, 0.4177, 0.8518], ["O", 0.7438, 0.2662, 0.4966], ["Si", 0.3217, 0.6582, 0.5563], ["O", 0.3407, 0.5669, 0.5215], ["O", 0.6671, 0.2761, 0.9181], ["Si", 0.5998, 0.2129, 0.7629], ["O", 0.4509, 0.8748, 0.7818], ["O", 0.0022, 0.5963, 0.5597], ["O", 0.7243, 0.9685, 0.8527], ["O", 0.7088, 0.6486, 0.9759], ["O", 0.4597, 0.2705, 0.9438], ["O", 0.4231, 0.0859, 0.8219], ["O", 0.6166, 0.116, 0.4703], ["O", 0.9471, 0.5017, 0.4922], ["O", 0.5397, 0.1328, 0.8859], ["Si", 0.2995, 0.0518, 0.8329], ["O", 0.4816, 0.2385, 0.7433], ["O", 0.1856, 0.6109, 0.4689], ["O", 0.2241, 0.1576, 0.8301], ["O", 0.6622, 0.1079, 0.7443], ["O", 0.2629, 0.7654, 0.6559], ["O", 0.4262, 0.4667, 0.8108], ["O", 0.0456, 0.4231, 0.9283], ["O", 0.1466, 0.5778, 0.6418], ["Si", 0.3749, 0.5681, 0.9192], ["Si", 0.9542, 0.2974, 0.5901], ["Si", 0.8353, 0.0178, 0.8717], ["Si", 0.3732, 0.284, 0.7213], ["O", 0.9585, 0.5848, 0.719], ["Si", 0.0121, 0.4866, 0.5325], ["O", 0.0891, 0.7852, 0.5325], ["O", 0.8897, 0.8097, 0.5458], ["O", 0.9206, 0.6362, 0.8633], ["O", 0.9106, 0.421, 0.9895], ["Si", 0.2856, 0.0665, 0.7039], ["O", 0.5816, 0.535, 0.5006], ["O", 0.2003, 0.6406, 0.5701], ["O", 0.7815, 0.427, 0.8131], ["O", 0.1348, 0.0488, 0.6302], ["O", 0.4083, 0.3232, 0.6769], ["O", 0.5864, 0.1215, 0.9666], ["O", 0.3939, 0.6434, 0.5949], ["O", 0.7229, 0.85, 0.4985], ["Si", 0.9685, 0.4839, 0.7498], ["O", 0.877, 0.1986, 0.5768], ["Si", 0.1658, 0.6531, 0.7968], ["O", 0.8264, 0.8384, 0.6472], ["Si", 0.9964, 0.3501, 0.8913], ["Si", 0.0672, 0.0707, 0.9557], ["O", 0.8046, 0.2106, 0.9702], ["O", 0.6051, 0.8004, 0.8256], ["O", 0.81, 0.7859, 0.8291], ["O", 0.2171, 0.8295, 0.8903], ["O", 0.7179, 0.0889, 0.5412], ["Si", 0.881, 0.9105, 0.9447], ["O", 0.2886, 0.2107, 0.6215], ["O", 0.9276, 0.3406, 0.6357], ["O", 0.3026, 0.0241, 0.5812], ["Si", 0.4414, 0.8245, 0.5156], ["Si", 0.1274, 0.2441, 0.8272], ["O", 0.3291, 0.0385, 0.6599], ["Si", 0.5505, 0.2127, 0.5833], ["O", 0.2851, 0.8306, 0.733], ["O", 0.4524, 0.8828, 0.6023], ["Si", 0.6044, 0.6199, 0.5353], ["Si", 0.2416, 0.5108, 0.496], ["O", 0.1308, 0.3758, 0.6682], ["O", 0.2944, 0.4207, 0.6206], ["O", 0.4443, 0.8649, 0.6792], ["Si", 0.7597, 0.0189, 0.7474], ["O", 0.2438, 0.7399, 0.8185], ["Si", 0.7669, 0.1304, 0.5833], ["Si", 0.2607, 0.0816, 0.6215], ["O", 0.767, 0.732, 0.905], ["O", 0.8009, 0.1167, 0.8999], ["Si", 0.8016, 0.6896, 0.8611]]}, "definitions": "The barrier for holes is the channel's valence edge less the insulator's, and that for electrons is the insulator's conduction edge less the channel's. By our own rule, the glass's valence edge passes over one filled level for every 20 anions, which in oxides usually puts it 0.2 to 0.7 eV under the highest, and with nitrogen can put it further. Its conduction edge passes over up to as many empty levels that are spread over fewer than ten atoms.", "run_times": ["r²SCAN and HSE06 on the channel's crystal in our DFT code (8 atoms): 52 s on 16 vCPUs (AMD EPYC).", "melt, quench and vibrations of the glass with PET-MAD, 6 runs (117 atoms): 2,438 to 2,602 s each on 4 vCPUs (AMD EPYC).", "r²SCAN relaxation of the glass in our DFT code, 6 runs (117 atoms): 114 to 294 s each on 16 vCPUs (AMD EPYC, Intel Xeon).", "levels of the glass in our DFT code, once with HSE06 and twice with dielectric-dependent PBE0, 6 runs (117 atoms): 205 to 374 s each on 16 vCPUs (AMD EPYC, Intel Xeon).", "melt and quench of the insulator on the channel with PET-MAD, 10 runs (271 atoms): 592 to 1,949 s each on 16 vCPUs (AMD EPYC, Intel Xeon).", "r²SCAN relaxation of the stack in our DFT code, 10 runs (271 atoms): 234 to 738 s each on 16 vCPUs (AMD EPYC, Intel Xeon)."]}